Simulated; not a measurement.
{"formula": "Li2PbSnBr6", "space_group": "R3", "property": "electric field gradients and quadrupole couplings", "method": {"name": "r²SCAN+rVV10", "program": "dft", "known_error": "In our tests on 74 crystals, 83 quadrupole couplings of various elements lay typically 10% from the measured ones, and within 25% four times in five, though small ones can be far off."}, "notes": ["The gradients are for atoms at rest. Vzz is the tensor's principal value of largest size. A coupling is the size of eQVzz/h, for the isotope's tabulated quadrupole moment Q (Stone, IAEA, INDC(NDS)-0833, 2021). A site's number counts its element's sites in the structure's order.", "Spin–orbit coupling is left out, which can move the gradients at and beside Pb and Sn. In our tests it moved some heavy elements' by next to nothing, and Bi's in Bi₂Se₃ by over half.", "We haven't compared a gradient at Pb with measurement, so the known error doesn't cover it.", "The remaining notes are on the crystal's structure and ground state.", "Without spin–orbit coupling, the gap in r²SCAN+rVV10 of a halide of Tl or Pb is typically about 10% too narrow.", "With spin–orbit coupling a gap in r²SCAN+rVV10 is usually too narrow, so it needn't be nearer the real one than the gap without."], "values": {"sites": {"Li1": {"Vzz_1e21_V_per_m2": 0.017, "asymmetry": 0.0, "isotope": "7Li", "quadrupole_coupling_size_MHz": 0.016, "highest_NQR_line_MHz": 0.008}, "Li2": {"Vzz_1e21_V_per_m2": 0.02, "asymmetry": 0.0, "isotope": "7Li", "quadrupole_coupling_size_MHz": 0.02, "highest_NQR_line_MHz": 0.01}, "Pb": {"Vzz_1e21_V_per_m2": -2.72, "asymmetry": 0.0}, "Sn": {"Vzz_1e21_V_per_m2": -3.15, "asymmetry": 0.0}, "Br1": {"Vzz_1e21_V_per_m2": 12.2, "asymmetry": 0.6, "Vzz_axis": "at 88° to its shortest bond (to Li)", "isotope": "79Br", "quadrupole_coupling_size_MHz": 90.9, "highest_NQR_line_MHz": 48.1}, "Br2": {"Vzz_1e21_V_per_m2": 14.3, "asymmetry": 0.51, "Vzz_axis": "at 88° to its shortest bond (to Li)", "isotope": "79Br", "quadrupole_coupling_size_MHz": 107, "highest_NQR_line_MHz": 55.5}}}, "structure": {"cell": {"a": 7.255, "c": 18.781}, "sites": [["Li", "3a", 0, 0, 0], ["Li", "3a", 0, 0, 0.4942], ["Pb", "3a", 0, 0, 0.1965], ["Sn", "3a", 0, 0, 0.6925], ["Br", "9b", 0.0063, 0.398, 0.7566], ["Br", "9b", 0.0093, 0.6067, 0.258]], "relaxed_in": "r²SCAN+rVV10", "starting_structure": "a calculated one from the Alexandria database"}, "ground_state": {"method": "r²SCAN+rVV10", "program": "dft", "energy_above_hull_meV_per_atom": 28, "magnetic_order": "none"}, "notes_on_the_results": {"notes": ["By Löwdin's projections, Br1's p orbital along the axis of Vzz holds 1.73 electrons, and the two across it 1.89 each on average; Br2's p orbital along the axis of Vzz holds 1.71 electrons, and the two across it 1.89 each on average. These counts move charge from anions to cations, so they compare only between sites with like neighbours, and to about 0.03 electron. In our tests an imbalance of under 0.2 electron followed the gradient poorly."]}, "run_times": {"this_property": ["r²SCAN+rVV10 single point with electric field gradients (10 atoms, 5×5×5 k-mesh): 32 s on 4 vCPUs (Intel Xeon).", "r²SCAN+rVV10 single point (10 atoms, 5×5×5 k-mesh): 35 s on 4 vCPUs (Intel Xeon).", "Together these used 4.5 vCPU-minutes."]}}